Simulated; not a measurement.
{"formula": "W6Fe6C", "space_group": "Fd-3m", "property": "electric field gradients and quadrupole couplings", "method": {"name": "r²SCAN", "program": "dft", "known_error": "In our tests on 74 crystals, none a known magnet or with a U, 83 quadrupole couplings lay typically 10% from the measured ones, but small ones can be far off, and in four salts with nearly degenerate d orbitals Fe's Mössbauer splittings were mostly 1.6 to 3 times too large."}, "notes": ["The gradients are for atoms at rest. Vzz is the tensor's principal value of largest size. A site's number counts its element's sites in the structure's order.", "Spin–orbit coupling is left out, which can move the gradients at and beside W. In our tests it moved some heavy elements' by next to nothing, and Bi's in Bi₂Se₃ by over half.", "We haven't compared a gradient at W with measurement, so the known error doesn't cover it.", "The gradients are those of the magnetic state, whose order, uneven filling of the orbitals or slight distortion can give a site a gradient or an asymmetry that the structure's symmetry forbids. Where it makes a site's atoms differ, the largest is given.", "The remaining notes are on the crystal's structure and ground state.", "r²SCAN puts the magnetic metals Cr, Fe and Co too low in energy beside many of their compounds, so one that has been made can seem unstable, most of all where that element is among its competing phases.", "r²SCAN can give a metal moments that are too large, or that the real one lacks, and can choose the wrong order."], "caution": "Some of these results are doubtful; see the notes after them.", "structure": {"origin_choice": 2, "cell": {"a": 11.018}, "sites": [["W", "48f", 0.4301, 0.125, 0.125], ["Fe", "16c", 0, 0, 0], ["Fe", "32e", 0.2065, 0.2065, 0.2065], ["C", "8b", 0.375, 0.375, 0.375]], "relaxed_in": "r²SCAN", "starting_structure": "a measured one from the Crystallography Open Database"}, "values": {"sites": {"W": {"Vzz_1e21_V_per_m2": 9.87, "asymmetry": 0.29}, "Fe1": {"Vzz_1e21_V_per_m2": -3.76, "asymmetry": 0.0, "Vzz_axis": "along ⟨111⟩"}, "Fe2": {"Vzz_1e21_V_per_m2": 0.33, "asymmetry": 0.0, "Vzz_axis": "along ⟨111⟩"}, "C": {"Vzz_1e21_V_per_m2": 0.0}}}, "ground_state": {"method": "r²SCAN", "program": "dft", "energy_above_hull_meV_per_atom": 76, "magnetic_order": "ferromagnetic"}, "notes_on_the_results": {"notes": ["By Löwdin's projections, Fe1's d orbitals hold 6.78 electrons, and dxy + dx²−y² − (dxz + dyz)/2 − dz² is −0.12, with z along the axis of Vzz; Fe2's d orbitals hold 6.70 electrons, and dxy + dx²−y² − (dxz + dyz)/2 − dz² is −0.02, with z along the axis of Vzz. These counts move charge from anions to cations, so they compare only between sites with like neighbours, and to about 0.03 electron. A positive imbalance makes Vzz more positive, but uneven p orbitals, which aren't counted, often outweigh it.", "At W, a coarser mesh of k-points may change the gradient by up to a quarter, or by 0.04 × 10²¹ V/m² where it is small."]}, "run_times": {"this_property": ["r²SCAN single point with electric field gradients, 2 runs (26 atoms, spin-polarised): 31 s (6×6×6 k-mesh) and 61 s (7×7×7 k-mesh) on 16 vCPUs (AMD EPYC).", "r²SCAN single point (26 atoms, 7×7×7 k-mesh, spin-polarised): 47 s on 16 vCPUs (AMD EPYC).", "Together these used 37 vCPU-minutes."]}}